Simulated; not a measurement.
{"formula": "K3Ta3O6(BO3)2", "space_group": "P-62m", "property": "phonon spectrum", "method": {"name": "harmonic phonons by finite displacements in r²SCAN", "program": "The DFT code for the forces and phonopy 4.13 for the interpolation, with our own scripts for the force constants and sums", "known_error": "In our tests of r²SCAN on insulators without moments, the highest optical frequency at Γ, without any longitudinal shift, was typically 1.3% from the measured one (91 crystals) and the entropy at 298 K 1.2% (62), with nine in ten within about 6 and 4%, but one soft polar mode was 30% too low."}, "notes": ["The force constants are from frozen waves at 4 distinct wavevectors, on a superlattice that is at least 7 Å across.", "The LO–TO splitting is from Born charges and ε∞ found by perturbation theory with r²SCAN.", "The optical frequencies at Γ are without the shift of the longitudinal modes.", "On a superlattice under 10 Å across the displacements may be off by 5% or more, since it has few of the long waves on which they rest.", "The sums over the modes are given whether or not the crystal survives to each temperature, and leave out anharmonicity and thermal expansion.", "An instability between the calculated wavevectors could be missed, as could a weak one to a uniform strain.", "The Debye temperature is that of a Debye spectrum with the same mean frequency, and can lie far from the usual one, which rests on the sound waves.", "The dispersion's lines are in the reciprocal axes of the conventional cell, and run from Γ up to the wave that doubles the primitive cell. A point with * is interpolated, which is least sure for the lowest branches, and can make a real mode imaginary. At ζ = 0 the longitudinal modes have their shift for that direction. On a superlattice under 10 Å across, a low mode with * can be off by half or more, as one was in our test of HfVGe.", "The values leave out spin–orbit coupling.", "The remaining notes are on the crystal's structure and ground state.", "In a wide-gap oxide of Ti, V, Nb, Ta, Mo or W, the gap in r²SCAN is typically 0 to 15% below the measured edge of absorption, by our tests."], "values": {"has_imaginary_modes": false, "highest_frequency_cm-1": 1417, "optical_frequencies_at_gamma_cm-1": [52, 52, 88, 97, 104, 104, 120, 120, 135, 135, 136, 139, 139, 141, 141, 150, 150, 158, 202, 202, 202, 203, 224, 230, 230, 269, 269, 278, 284, 288, 288, 296, 296, 309, 309, 362, 403, 403, 438, 526, 526, 538, 633, 633, 640, 644, 644, 696, 696, 797, 797, 1068, 1083, 1242, 1242, 1338, 1338], "highest_longitudinal_frequency_at_gamma_cm-1": 1417, "frequencies_at_zone_boundary_cm-1": {"M": [34, 46, 51, 69, 71, 91, 106, 106, 107, 114, 114, 121, 122, 125, 144, 146, 148, 150, 165, 166, 179, 194, 199, 200, 201, 207, 222, 236, 261, 284, 287, 287, 288, 291, 300, 312, 321, 331, 388, 423, 431, 446, 524, 526, 541, 607, 631, 639, 663, 666, 696, 696, 808, 853, 1075, 1080, 1239, 1294, 1332, 1417], "A": [40, 40, 72, 80, 80, 88, 98, 98, 125, 129, 129, 137, 138, 138, 146, 149, 149, 158, 163, 181, 181, 203, 205, 225, 225, 255, 255, 272, 294, 294, 305, 305, 350, 365, 375, 375, 379, 379, 407, 407, 415, 429, 620, 620, 621, 632, 632, 633, 633, 715, 720, 887, 887, 889, 1060, 1080, 1232, 1232, 1297, 1297], "L": [40, 49, 70, 85, 91, 94, 102, 104, 113, 116, 133, 136, 138, 141, 148, 149, 149, 169, 171, 175, 195, 203, 208, 221, 222, 233, 271, 280, 294, 301, 307, 318, 357, 369, 375, 378, 379, 386, 401, 402, 417, 429, 591, 602, 615, 633, 639, 646, 656, 717, 718, 862, 893, 906, 1065, 1073, 1230, 1257, 1283, 1305]}, "dispersion_cm-1": {"(ζ, 0, 0)": {"ζ = 0": [0, 0, 0, 52, 52, 88, 97, 104, 104, 120, 120, 135, 135, 136, 139, 139, 141, 141, 150, 158, 164, 202, 202, 202, 203, 224, 230, 269, 269, 278, 281, 284, 288, 288, 296, 305, 309, 362, 383, 403, 438, 444, 526, 526, 538, 633, 640, 643, 644, 651, 696, 696, 797, 871, 1068, 1083, 1242, 1286, 1338, 1417], "ζ = 1/4*": [22, 45, 50, 52, 75, 88, 100, 101, 104, 112, 119, 121, 123, 129, 143, 144, 148, 151, 158, 161, 174, 191, 200, 201, 206, 218, 231, 242, 265, 283, 284, 287, 288, 288, 302, 307, 313, 349, 386, 411, 437, 444, 525, 526, 540, 616, 636, 639, 655, 662, 696, 696, 802, 863, 1071, 1082, 1239, 1289, 1336, 1417], "ζ = 1/2": [34, 46, 51, 69, 71, 91, 106, 106, 107, 114, 114, 121, 122, 125, 144, 146, 148, 150, 165, 166, 179, 194, 199, 200, 201, 207, 222, 236, 261, 284, 287, 287, 288, 291, 300, 312, 321, 331, 388, 423, 431, 446, 524, 526, 541, 607, 631, 639, 663, 666, 696, 696, 808, 853, 1075, 1080, 1239, 1294, 1332, 1417]}, "(ζ, ζ, 0)": {"ζ = 0": [0, 0, 0, 52, 52, 88, 97, 104, 104, 120, 120, 135, 135, 136, 139, 139, 141, 141, 150, 158, 164, 202, 202, 202, 203, 224, 230, 269, 269, 278, 281, 284, 288, 288, 296, 305, 309, 362, 383, 403, 438, 444, 526, 526, 538, 633, 640, 643, 644, 651, 696, 696, 797, 871, 1068, 1083, 1242, 1286, 1338, 1417], "ζ = 1/3*": [36, 48, 48, 77, 78, 78, 101, 107, 108, 108, 116, 116, 125, 134, 134, 148, 148, 153, 172, 172, 185, 196, 196, 199, 199, 207, 214, 248, 248, 284, 287, 287, 290, 301, 301, 311, 321, 321, 389, 427, 427, 447, 525, 525, 541, 608, 632, 632, 666, 668, 696, 696, 828, 828, 1077, 1077, 1228, 1324, 1324, 1406], "ζ = 1/2": [34, 46, 51, 69, 71, 91, 106, 106, 107, 114, 114, 121, 122, 125, 144, 146, 148, 150, 165, 166, 179, 194, 199, 200, 201, 207, 222, 236, 261, 284, 287, 287, 288, 291, 300, 312, 321, 331, 388, 423, 431, 446, 524, 526, 541, 607, 631, 639, 663, 666, 696, 696, 808, 853, 1075, 1080, 1239, 1294, 1332, 1417]}, "(0, 0, ζ)": {"ζ = 0": [0, 0, 0, 52, 52, 88, 104, 104, 120, 120, 127, 135, 135, 136, 139, 141, 141, 150, 150, 158, 202, 202, 202, 203, 224, 230, 230, 247, 269, 269, 278, 288, 288, 296, 296, 309, 309, 360, 362, 403, 403, 438, 526, 526, 633, 633, 640, 644, 644, 693, 696, 797, 797, 833, 1068, 1083, 1242, 1242, 1338, 1338], "ζ = 1/4*": [52, 52, 93, 96, 96, 112, 112, 122, 122, 130, 131, 133, 140, 144, 144, 156, 156, 160, 165, 179, 179, 181, 195, 195, 205, 252, 252, 256, 256, 267, 298, 298, 319, 335, 335, 347, 358, 358, 398, 402, 402, 434, 599, 599, 629, 629, 631, 637, 637, 706, 708, 831, 831, 861, 1062, 1081, 1235, 1235, 1316, 1316], "ζ = 1/2": [40, 40, 72, 80, 80, 88, 98, 98, 125, 129, 129, 137, 138, 138, 146, 149, 149, 158, 163, 181, 181, 203, 205, 225, 225, 255, 255, 272, 294, 294, 305, 305, 350, 365, 375, 375, 379, 379, 407, 407, 415, 429, 620, 620, 621, 632, 632, 633, 633, 715, 720, 887, 887, 889, 1060, 1080, 1232, 1232, 1297, 1297]}}, "density_of_states": {"bin_width_cm-1": 100, "percent_of_modes": [9, 30, 14, 11, 6, 3, 10, 3, 4, 0, 3, 0, 4, 3, 0]}, "mean_frequency_cm-1": 408, "mean_frequency_by_element_cm-1": {"K": 129, "Ta": 184, "B": 904, "O": 452}, "debye_temperature_of_the_mean_frequency_K": 784, "widest_gap_cm-1": 154, "branch_groups": [{"branches": 42, "range_cm-1": [0, 447], "kinetic_energy_percent": {"O": 55, "K": 21, "Ta": 21}}, {"branches": 12, "range_cm-1": [524, 906], "kinetic_energy_percent": {"O": 79, "B": 20}}, {"branches": 2, "range_cm-1": [1060, 1083], "kinetic_energy_percent": {"O": 99}}, {"branches": 4, "range_cm-1": [1228, 1417], "kinetic_energy_percent": {"B": 68, "O": 32}}], "zero_point_energy_meV_per_atom": 76.0, "vibrational_free_energy_meV_per_atom": {"50 K": 76, "100 K": 74, "200 K": 63, "298 K": 45, "600 K": -46, "1000 K": -219}, "vibrational_entropy_J_per_K_mol_atoms": {"50 K": 1.7, "100 K": 6.1, "200 K": 14.5, "298 K": 21.1, "600 K": 35.4, "1000 K": 47.2}, "isochoric_heat_capacity_J_per_K_mol_atoms": {"50 K": 3.8, "100 K": 9.2, "200 K": 15.1, "298 K": 18.2, "600 K": 22.3, "1000 K": 23.8}, "isochoric_specific_heat_at_298_K_J_per_g_K": 0.416, "mean_on_site_force_constant_N_per_m": {"K": 42, "Ta": 501, "B": 614, "O": 281}, "rms_displacement_along_one_axis_at_298_K_Å": {"K": 0.119, "Ta": 0.058, "B": 0.074, "O": 0.106}, "rms_displacement_along_one_axis_at_0_K_Å": {"K": 0.06, "Ta": 0.027, "B": 0.051, "O": 0.062}, "rms_displacement_by_axis_at_298_K_Å": {"K": {"c": 0.109, "perpendicular to c": 0.123}, "Ta": {"c": 0.061, "perpendicular to c": 0.057}, "B": {"c": 0.093, "perpendicular to c": 0.062}, "O": {"c": 0.126, "perpendicular to c": 0.095}}}, "structure": {"cell": {"a": 8.804, "c": 3.904}, "sites": [["K", "3f", 0.4045, 0, 0], ["Ta", "3g", 0.7537, 0, 0.5], ["B", "2d", "1/3", "2/3", 0.5], ["O", "3f", 0.7367, 0, 0], ["O", "3g", 0.1802, 0, 0.5], ["O", "6k", 0.1879, 0.6846, 0.5]], "relaxed_in": "r²SCAN", "starting_structure": "a measured one from the Crystallography Open Database"}, "ground_state": {"method": "r²SCAN", "program": "dft", "energy_above_hull_meV_per_atom": 0, "magnetic_order": "none"}, "notes_on_the_results": {"notes": ["The zone's boundary is listed only where a wave doubles the cell. The softest mode there has 76% of its kinetic energy on Ta and 19% on O, and moves the atoms mostly along c."]}, "run_times": {"this_property": ["r²SCAN single point (20 atoms, 96 k-points): 19 s on 4 vCPUs (AMD EPYC).", "r²SCAN single point, 58 runs: from 10 s (20 atoms, 96 k-points) to 31 s (40 atoms, 48 k-points) on 16 vCPUs (AMD EPYC), summing to 22 min.", "r²SCAN DFPT permittivity and Born charges with their ground state (20 atoms, 54 k-points, further k-points of its own for the field's response): 34 s on 4 vCPUs (AMD EPYC 9R45).", "phonopy, phonon spectrum and thermal properties from given force constants (20 atoms): 11 s on 4 vCPUs (Intel Xeon).", "phonopy, phonon density of states from given force constants (20 atoms): 5 s on 4 vCPUs (Intel Xeon).", "phonopy, phonon dispersion from given force constants (20 atoms): 2 s on 4 vCPUs (Intel Xeon).", "Together these used 5.9 vCPU-hours."]}}